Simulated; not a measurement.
{"film": "amorphous Sn–Zn oxide (Sn:Zn = 1:1)", "defect": "one H in an oxygen vacancy", "series": "Single H atoms in oxygen vacancies in amorphous Sn–Zn oxide (Sn:Zn = 1:1), from site to site", "method": "Plane-wave PAW DFT in our DFT code, at the one k-point (¼, ¼, ¼) and at the film's own fixed lattice. r²SCAN found the structures, with the middle of a smooth cutoff at 330 eV in the searches and then at 540 eV. HSE06, DD-PBE0 and HISS are single points at those structures, at 510 eV. DD-PBE0 has 1/ε∞ = 0.263 of exact exchange, by the film's calculated ε∞, and HISS is a double range-separated hybrid. An even number of electrons was relaxed without spin, and then tested for a lower magnetic state in r²SCAN, but in the hybrids only at saddles with a narrow gap. \"HSE06, relaxed\" is no single point, but has each structure converged again in HSE06. At each charge DFT relaxed starting structures about the site, and for a full shell that stayed there a learned potential proposed more. The lowest form at the site was taken, which needn't be the lowest in the cell. Where hops were searched, it then settled, step by step, into any lower minimum that it reaches with its electrons kept, either over less than 0.2 eV or, if that minimum is no hop away, by a way no higher than its lowest hop. Values are for the settled form unless they say otherwise. Only forms with the H on metal were searched, and a hydroxyl beside trapped electrons may lie lower, as one did by 1.1 eV in r²SCAN in a cell of amorphous SnO₂. Further electrons count as the defect's if a metal within 4.2 Å of the H has a good share of them, so their trap may be a new bond beside it. Some starts at −1 moved metals, an O or the H by 1 to 3 Å to make room for one, and how fast such a form arises is unknown. The learned potential followed up only the first round of those starts, and only where that gave a new or lower form. A formation energy has the Fermi level at the conduction edge, counts O from ½O₂ and H from ½H₂ at rest, and has Kumagai and Oba's correction for a charge's images. A level (q/q′) is the Fermi level at which those charges tie. Levels are counted from the same method's conduction edge in the perfect cell, with its atoms at rest, so a negative one is in the gap and a positive one in the band. That edge is at Γ, from a 2×2×2 mesh. Electrons that spread over more than a quarter of the atoms are the band's, and give no value. Atoms' shares and charges, lengths and harmonic wavenumbers are r²SCAN's. A free energy adds the ideal gas and three modes for each atom that comes or goes, and no other change in the film's vibrations or edges. To see whether the glass itself had relaxed, each full shell's form was undone, with any missing O put back in the best of up to 25 holes. A form one hop away wasn't, and may include such a gain. It's the end of one of the lowest few hops, and others may end lower. A metal counts as bonded to O and to H within 2.6 and 2.35 Å for Sn and 2.5 and 2.25 Å for Zn. A bond to O is broken or made if it passes that by 0.15 Å on both sides. Coordinates are in Å from the O, the vacant site, the H or the middle of two H.", "film's_making": "The film is modelled by 6 cubic and periodic cells of 155 atoms, with no surface and no hydrogen of their own. They're fully oxidised (Sn at +4, Zn at +2), so no cation dopes them, and they have no carriers. A learned potential cooled each from a melt, at 30 K/ps from 1,900 to 700 K, at no pressure. Its cations began mixed at random, and cells so small can't show whether they would separate. r²SCAN relaxed the cells to zero pressure, though a cube keeps a shear stress, mostly of 1 to 2 GPa, and aged them: it put a vacancy (neutral, and +2) or a proton at each O, or a hydride beside each metal atom, relaxed, undid that and relaxed again, and kept forms that were over 0.04 eV lower with no O–O or metal–metal bond. A wider search can still find lower ones. A sputtered or ALD film isn't made so, and its structure may differ.", "known_errors": "A random sample of defects was repeated, across some tens of amorphous oxides of In or Sn with various other cations. At the same structures, 34 r²SCAN levels differed in VASP by 0.03 eV, and 70 formation energies by 0.05 (root mean squares; 2 and 4% of the gap). From each method's conduction edge, 136 levels lay on average 0.53 eV higher in r²SCAN than in the RPA with G₀W₀'s edge, and 0.38 higher in HSE06 (20 and 14% of G₀W₀'s gap). DD-PBE0's and HISS's differed from the RPA's by 2 and 4% of it (root mean squares), though their gaps are 19 and 23% wider. None of those was a one-electron level, or that of a hydroxyl's own search. The following tests are of the same methods in amorphous In–Ga–Zn oxides, and not in this film. At 34 sites r²SCAN's search was repeated with twice the effort and another seed. Of their 60 forms, 49 kept their energy within 0.05 eV. Seven came out lower, by up to 0.4 eV (about 30% of r²SCAN's gap), and four higher, by up to 0.75. Forms in five compositions were relaxed again in cells eight times as large, in r²SCAN at the lower cutoff and with no new search. Some bare vacancies then gave their electrons to the band, and fell by 0.4 to 1.5 eV (30% of r²SCAN's gap or more), so the small cell can hold forms that a film wouldn't. They were all three neutral ones whose filled level lay within 0.3 eV of the conduction edge, three of 13 from there to 0.7, and seven of nine at +1 within 0.6, but none of 13 deeper forms. With electrons kept at the defect, 39 levels moved by 0.05 eV (root mean square; 4% of that gap), and 81 formation energies by 0.06, but 20 others, in which more than five atoms move over 0.5 Å, by 0.18 (15%). Those tests were made before starts that rearrange the film were added at −1. With about twice the starts, that form's energy then stayed within 0.05 eV at 11 of 16 sites, fell at two, by up to 0.7 eV (about half of r²SCAN's gap), and rose at three, by up to 0.5. In cells eight times as large, 20 forms with two electrons trapped beside one H were relaxed again too. Five of the nine whose filled level lay over r²SCAN's conduction edge or within 0.3 eV of it gave them to the band, but none of 11 deeper ones. With their electrons kept, their levels moved by 0.05 eV (root mean square; 3% of r²SCAN's gap).", "lab_check": "Nothing that this method gives for defects in this film has been checked against measurements. Against six measured amorphous oxides with Sn or Mg, HSE06's gaps were on average 31% too narrow, and HISS's and DD-PBE0's 12 and 15% off (root mean squares). What follows is of the same method in oxides of In, Ga and Zn alone. We found no measured thermodynamic level or formation energy of this defect in an amorphous film, so those and their trends with composition are unchecked. In crystalline ZnO, r²SCAN makes H on an O site a shallow donor, as is observed. Five of hydrogen's harmonic wavenumbers in crystalline ZnO and In₂O₃ were 5.3% from measured ones in r²SCAN (root mean square, with the stretches' anharmonicity taken out), which just misses our bar of 5%. This defect's two were 8% low and 5% high. HSE06's gap of amorphous InGaZnO₄ is 21% under measured ones, and DD-PBE0's and HISS's are 8 to 9% over.", "cell": {"atoms": "Sn31 Zn31 O93", "side_Å": 12.42, "film's_density_g/cm³": 6.2}, "site": "cell 4, site 94 (Sn2Zn), an O that was chosen at random, apart from its cell's others", "that_O_in_the_perfect_film": {"its_metals_(and_how_many_O_each_has)": "Sn at 1.98 Å (5 O), Zn at 2.07 Å (5 O), Sn at 2.18 Å (6 O)", "Bader_charge_e": -1.28, "electron's_potential_energy_over_the_mean_at_O_eV": -0.08, "atoms_within_3.5_Å_xyz": "O 0.00 0.00 0.00; Sn -0.19 -0.77 1.81; Zn -0.18 2.07 0.00; Sn -1.01 -0.45 -1.88; O -1.57 1.45 -1.52; O -1.13 -2.45 1.13; O 0.85 0.84 2.72; O -0.47 -2.36 -1.91; O 1.02 2.55 -1.43; O -1.84 2.29 1.03; O 0.55 -0.06 -3.18; Zn -3.13 0.81 -0.27; Zn 2.92 -1.30 -0.71; O -2.93 -0.94 -1.16; O 1.66 -2.89 -0.17; O 2.97 0.50 -1.62"}, "cell's_gap_eV": {"r²SCAN": 1.23, "HSE06": 2.33, "DD-PBE0": 3.16, "HISS": 3.25, "HSE06, relaxed": 2.43}, "calculated_static_permittivity_in_the_correction": 13.5, "charges": [{"charge": "+1", "starting_structures": "25", "hydrogen_is": "H on metal", "hydrogen": [{"nearest_O_Å": 2.645, "its_metals": "Sn at 1.74 Å (4 O)", "Bader_charge_e": -0.37}], "from_the_chosen_site_Å": 0.31, "film's_change": {"furthest_move": "Zn by 0.36 Å"}, "atoms_within_3.5_Å_xyz": "H 0.00 0.00 0.00; Sn -0.27 -0.73 1.55; Zn -0.33 2.43 -0.25; O -1.59 1.29 -1.68; O 0.77 0.88 2.48; Sn -1.30 -0.53 -2.44; O -1.24 -2.40 0.83; O -1.94 2.30 0.75; O -0.51 -2.31 -2.18; O 0.84 2.60 -1.73; Zn 2.83 -1.33 -1.00; O 1.54 -2.87 -0.44; O 2.73 0.51 -1.85; O -1.57 -0.02 2.94; Zn -3.24 0.73 -0.55; O 0.63 -2.00 2.73", "H's_wavenumbers_cm⁻¹": [1753, 708, 479], "formation_energy_eV": {"r²SCAN": 3.02, "HSE06": 2.99, "DD-PBE0": 3.35, "HISS": 3.54, "HSE06, relaxed": 3.04}, "of_which_the_images'_correction_in_r²SCAN_eV": 0.11, "a_lower_form_one_hop_away": {"hop": "from H on metal to a hydroxyl", "barrier_in_r²SCAN_eV": 1.09, "formation_energy_eV": {"r²SCAN": 2.64, "HSE06": 2.53, "DD-PBE0": 2.91, "HISS": 3.21, "HSE06, relaxed": 2.59}}, "to_add_for_a_free_energy_eV": {"for its O, against 0.2 bar of O₂": {"100 °C": -0.38}, "for its H, against 0.05 bar of H₂": {"100 °C": 0.29, "250 °C": 0.41}, "note": "Those two gases can't be in equilibrium together. In H₂, water sets a far lower potential for O, which wasn't calculated."}}, {"charge": "0", "starting_structures": "11, of which 9 gave electrons to the conduction band", "hydrogen_is": "H on metal", "hydrogen": [{"nearest_O_Å": 2.807, "its_metals": "Sn at 1.74 Å (4 O)", "Bader_charge_e": -0.38}], "trapped_electrons": {"of_the_highest_filled_level": "Sn with 3 O has 28% (and gains 0.73 e)"}, "from_the_chosen_site_Å": 0.33, "film's_change": {"furthest_move": "Sn by 1.62 Å", "move_over_0.5_Å": "1 Sn, 2 Zn and 2 O", "bonds_broken": "4 Sn–O and 3 Zn–O", "bonds_made": "1 Sn–O and 2 Zn–O"}, "trapped_electrons'_Kohn–Sham_level_eV": {"r²SCAN": -0.78, "HSE06": -1.49, "DD-PBE0": -2.28, "HISS": -2.22, "HSE06, relaxed": -1.44}, "formation_energy_eV": {"r²SCAN": 6.57, "HSE06": 6.51, "DD-PBE0": 6.55, "HISS": 6.98, "HSE06, relaxed": 6.49}}, {"charge": "−1", "starting_structures": "74, of which 32 gave electrons to the conduction band, 5 trapped their charge elsewhere in the film and 5 went to another place or bonding", "hydrogen_is": "H on metal", "hydrogen": [{"nearest_O_Å": 2.582, "its_metals": "Sn at 1.72 Å (5 O)", "Bader_charge_e": -0.41}], "trapped_electrons": {"of_the_highest_filled_level": "Sn with 4 O has 29% (and gains 1.00 e)"}, "from_the_chosen_site_Å": 1.01, "film's_change": {"furthest_move": "O by 0.44 Å", "bonds_made": "1 Sn–O"}, "atoms_within_3.5_Å_xyz": "H 0.00 0.00 0.00; Sn -1.24 -0.01 -1.20; Sn -0.46 -0.04 2.52; O -1.02 -2.03 -1.23; O 0.33 0.40 -2.60; O -1.75 1.91 -0.61; Zn 2.61 -0.80 0.09; O 1.33 -2.39 0.53; Zn -0.47 2.72 0.88; O 2.64 1.01 -0.79; O -1.46 -1.94 1.88; O 0.77 3.03 -0.56; Sn -0.68 -3.08 0.45; O -3.26 -0.39 -0.42; Sn 1.53 1.97 -2.24", "H's_wavenumbers_cm⁻¹": [1808, 759, 611], "trapped_electrons'_Kohn–Sham_level_eV": {"r²SCAN": 0.14, "HSE06": -0.41, "DD-PBE0": -1.16, "HISS": -0.93, "HSE06, relaxed": -0.52}, "formation_energy_eV": {"r²SCAN": 4.61, "HSE06": 4.22, "DD-PBE0": 3.89, "HISS": 4.22, "HSE06, relaxed": 4.16}, "of_which_the_images'_correction_in_r²SCAN_eV": 0.09, "to_add_for_a_free_energy_eV": {"for its O, against 0.2 bar of O₂": {"100 °C": -0.38}, "for its H, against 0.05 bar of H₂": {"100 °C": 0.31}, "note": "Those two gases can't be in equilibrium together. In H₂, water sets a far lower potential for O, which wasn't calculated."}}], "level_(+1/−1)_from_the_conduction_edge_eV": {"r²SCAN": 0.8, "HSE06": 0.62, "DD-PBE0": 0.27, "HISS": 0.34, "HSE06, relaxed": 0.56}, "that_level_with_the_lower_forms_one_hop_away_eV": {"r²SCAN": 0.99, "HSE06": 0.84, "DD-PBE0": 0.49, "HISS": 0.51, "HSE06, relaxed": 0.79}, "stable_charge_at_the_conduction_edge,_before_any_hop": {"r²SCAN": "+1", "HSE06": "+1", "DD-PBE0": "+1", "HISS": "+1", "HSE06, relaxed": "+1"}, "those_methods_agree_on_it": true, "formation_energy_of_this_site's_vacancy_with_no_H,_before_any_settling_elsewhere,_by_charge_eV": {"+2": {"r²SCAN": 3.05, "HSE06": 3.21, "DD-PBE0": 3.94, "HISS": 4.19, "HSE06, relaxed": 3.32}, "0": {"r²SCAN": 3.17, "HSE06": 2.93, "DD-PBE0": 2.95, "HISS": 3.26, "HSE06, relaxed": 2.93}}, "energy_of_filling_it_from_H₂,_for_each_H,_with_electrons_at_the_conduction_edge_eV": {"from charge 0 to +1": {"r²SCAN": -0.15, "HSE06": 0.06, "DD-PBE0": 0.4, "HISS": 0.28, "HSE06, relaxed": 0.11}, "from charge +2 to +1": {"r²SCAN": -0.03, "HSE06": -0.23, "DD-PBE0": -0.59, "HISS": -0.65, "HSE06, relaxed": -0.27}}, "notes": ["At charge 0, the program warns of unconfirmed_state in r²SCAN, HSE06, DD-PBE0 and HISS.", "At charge 0, the form given is a separate and much higher structure, and not the lowest charge's form with one electron fewer, so no level is taken from it.", "At charge −1, in r²SCAN, the highest filled level lies over the conduction edge or within 0.3 eV of it, so in a larger cell the band may take its electrons.", "At charge −1, a start in which the vacancy or its H went to another place or bonding lay 0.3 eV lower in the search."], "note_on_the_runs": "A run of rough relaxations has up to four, with the time of all and the steps of the longest.", "run_times": ["rough r²SCAN relaxations of a search, in our DFT code, 41 runs (155 atoms): 64 to 1,447 s each on 4 vCPUs (AMD EPYC, Intel Xeon).", "relaxations with a learned potential, and not DFT, 2 runs (155 atoms): 6 to 8 s each on one shared H100.", "r²SCAN relaxation and single point, in our DFT code, 4 runs (155 atoms): 224 to 717 s each on 8 vCPUs (AMD EPYC, Intel Xeon).", "single points in HSE06, DD-PBE0, HISS, with the search for lower states, in our DFT code, 4 runs (155 atoms): 36 to 188 s each on one H100.", "HSE06 relaxation and single point, in our DFT code, 4 runs (155 atoms): 20 to 68 s each on one H100.", "r²SCAN force constants by finite differences, in our DFT code, 3 runs (155 atoms): 201 to 240 s each on 8 vCPUs (AMD EPYC, Intel Xeon).", "the molecule O₂ in each method, in our DFT code (2 atoms): 215 s on 8 vCPUs (AMD EPYC).", "the molecule H₂ in each method, in our DFT code (2 atoms): 148 s on 8 vCPUs (AMD EPYC).", "single points in r²SCAN, HSE06, DD-PBE0, HISS, with the search for lower states, in our DFT code (155 atoms): 147 s on one H100.", "single points in HSE06, with the search for lower states, in our DFT code (155 atoms): 39 s on one H100."]}